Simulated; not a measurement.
{"formula": "Y2NiRuAl", "space_group": "Imm2", "property": "Bader charges", "method": {"name": "r²SCAN, with Bader's analysis of the density", "program": "our DFT code", "known_error": "In our tests on over 100 crystals, our DFT code's and VASP's mean charges of an element differed by 0.01 e in the median, and by about 0.3 e at most, in perchlorates, where our DFT code's match a calculation with all the electrons."}, "notes": ["A Bader charge is not an oxidation state: in a salt it's usually smaller, and in an alloy it also counts how the atoms share the space.", "Our own script averages the atoms' charges, and gives any maximum of the density on a bond between two like atoms of a non-metal or metalloid to those atoms.", "Electrons between the atoms, as in an electride, count as an atom's unless the density has a maximum there."], "values": {"mean_charges_e": {"Y": 1.55, "Ni": -1.63, "Ru": -2.39, "Al": 0.92}, "mean_basin_volumes_Å3": {"Y": 16.0, "Ni": 22.4, "Ru": 29.2, "Al": 13.4}}, "structure": {"cell": {"a": 4.064, "b": 8.462, "c": 5.64}, "sites": [["Y", "4d", 0, 0.2997, 0], ["Ni", "2a", 0, 0, 0.2506], ["Ru", "2a", 0, 0, 0.7257], ["Al", "2b", 0, 0.5, 0.4953]], "relaxed_in": "r²SCAN", "starting_structure": "a calculated one from the Open Quantum Materials Database"}, "ground_state": {"method": "r²SCAN", "program": "our DFT code", "energy_above_hull_meV_per_atom": 0, "magnetic_order": "none"}, "run_times": {"this_property": ["Our DFT code, r²SCAN single point with Bader charges (5 atoms, 864 k-points): 31 s on 4 vCPUs (AMD EPYC)."]}}